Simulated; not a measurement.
{"formula": "Pd6Au5Al", "space_group": "Cmmm", "property": "plasma frequency and Fermi velocity", "method": {"name": "r²SCAN", "program": "The DFT code and BoltzTraP2 26.3.1", "known_error": "In our tests on 28 metals, its plasma frequencies missed the measured ones by 13% in the median and were mostly too high, most of all in the magnets Fe and FeSn, at 1.7 and 2.6 times the measured."}, "notes": ["BoltzTraP2 interpolated the bands from 1197 irreducible k-points. The sums over the Fermi surface are at 300 K, without spin–orbit coupling. The plasma frequency is Drude's, unscreened. All electrons are taken to have one mean free path λ, which isn't calculated. Correlations that make electrons heavier are left out."], "values": {"plasma_frequency_eV": 5.68, "rms_fermi_velocity_1e5_m_per_s": 8.59, "resistivity_times_mean_free_path_1e-16_ohm_m2": 13.6, "lowest_plasma_frequency_eV": 5.61, "highest_plasma_frequency_eV": 5.76, "resistivity_times_mean_free_path_along_best_axis_1e-16_ohm_m2": 13.2, "resistivity_times_mean_free_path_along_worst_axis_1e-16_ohm_m2": 13.9}, "structure": {"cell": {"a": 4.275, "b": 12.808, "c": 6.98}, "sites": [["Pd", "4k", 0, 0, 0.2722], ["Pd", "8n", 0, 0.3418, 0.258], ["Au", "2b", 0.5, 0, 0], ["Au", "4i", 0, 0.1669, 0], ["Au", "4j", 0, 0.1722, 0.5], ["Al", "2c", 0.5, 0, 0.5]], "relaxed_in": "r²SCAN", "starting_structure": "a guess, made by putting other elements into a known structure and scaling its cell"}, "ground_state": {"method": "r²SCAN", "program": "dft", "energy_above_hull_meV_per_atom": 7, "magnetic_order": "none"}, "notes_on_the_results": {"notes": ["The plasma frequency is 5.76 eV along c, 5.67 along a and 5.61 along b, with a root mean square of 5.68. On their own k-mesh, these sums have 0.27 states per eV and atom at the Fermi level.", "The resistivity times λ is 13.2 × 10⁻¹⁶ Ω m² along c, 13.8 along a and 13.9 along b, with a harmonic mean of 13.6.", "The remaining notes are on the crystal's structure and ground state.", "Another structure of this formula, one from Alexandria in space group Immm, lies 7 meV per atom below the crystal."]}, "run_times": {"this_property": ["r²SCAN single point with band energies, 8 runs (12 atoms, 216 k-points): from 16 s (bands at 83 k-points) to 67 s (bands at 320 k-points) on 16 vCPUs (Intel Xeon), summing to 4.0 min.", "BoltzTraP2, band interpolation and Boltzmann transport, 4 runs (12 atoms, 8 bands): from 7 s (83 irreducible k-points) to 14 s (1,197 irreducible k-points) on 4 vCPUs (AMD EPYC), summing to 37 s.", "Together these used 67 vCPU-minutes."]}}